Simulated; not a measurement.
{"formula": "LaAu4ZnAl2", "space_group": "R-3m", "property": "relaxed structure and formation energy", "method": {"name": "r²SCAN", "program": "our DFT code", "known_error": "On alloys and other crystals with few anions or none in our tests, it missed measured formation enthalpies by 0.05 eV per atom and volumes by 1.5% on average. Its competing phases and elements may have used any of our builds. Put on one zero, their energies agreed within 0.13 meV per atom in nine of ten, but about one magnetic run in fifty ended in another state."}, "notes": ["A learned potential took the relaxation's first steps, and DFT finished it. No distortion of lower symmetry was looked for, except any that an order of spins or orbitals brings, so the crystal may be unstable against one.", "The values with spin–orbit coupling rest on a further run, with no atom moved. All the others leave it out. In our tests on six compounds, our DFT code and VASP differed by 0.01 eV per atom on average in the coupling's effect on the formation energy.", "The hull is built from a list of measured and predicted phases of these elements, in the same method. Most of those were relaxed by a learned potential and then loosely by DFT, which in a few left the potential's cell as it was.", "In our tests the cohesive energies of 22 transition metals missed by 0.4 eV per atom on average, and a compound carries its elements' errors in proportion.", "The states at the Fermi level are averaged over about 0.1 eV.", "A label such as Au1 counts that element's sites, in the structure's order.", "The formation energy is relative to double hcp La, fcc Au, hcp Zn and fcc Al.", "Our list of phases has no other structure of this formula, so none was compared."], "values": {"formation_energy_eV_per_atom": -0.563, "energy_above_hull_meV_per_atom": 78, "cohesive_energy_eV_per_atom": 3.85, "band_gap_eV": 0.0, "states_at_fermi_level_per_eV_per_atom": 0.36, "unenhanced_sommerfeld_coefficient_mJ_per_K2_per_mol_of_atoms": 0.85, "density_g_per_cm3": 11.26, "volume_Å3_per_atom": 19.28, "magnetic_order": "none", "formation_energy_with_spin_orbit_eV_per_atom": -0.58, "band_gap_with_spin_orbit_eV": 0.0, "states_at_fermi_level_with_spin_orbit_per_eV_per_atom": 0.38, "dimensions_of_bonding": 3, "is_polar": false, "nearest_neighbours_Å": {"Au–Al": 2.65, "Au–Zn": 2.7, "La–Au": 3.16}, "neighbours": {"La": "6 Au at 3.16 Å and 6 Al at 3.64 Å", "Au1": "3 Zn at 2.70 Å, 4 Al (3 at 2.77 and 1 at 2.86 Å) and 6 Au (3 at 3.11 and 3 at 3.12 Å)", "Au2": "3 Al at 2.65 Å, 1 Zn at 2.70 Å, 3 Au at 3.12 Å and 3 La at 3.16 Å", "Zn": "8 Au at 2.70 Å [cube]", "Al": "7 Au (3 at 2.65, 3 at 2.77 and 1 at 2.86 Å), 3 Zn at 3.22 Å and 3 La at 3.64 Å"}, "lowest_mixture_of_other_formulas": [{"formula": "La2Au6Al3", "space_group": "R-3c", "share_of_atoms": 0.688, "formation_energy_eV_per_atom": -0.79, "structure_is_by_analogy": true}, {"formula": "Au2Zn2Al", "space_group": "P2_1/m", "share_of_atoms": 0.312, "formation_energy_eV_per_atom": -0.313, "structure_is_from": "our own calculations"}], "energy_above_that_mixture_meV_per_atom": 78}, "structure": {"cell": {"a": 4.409, "c": 27.481}, "sites": [["La", "3a", 0, 0, 0], ["Au", "6c", 0, 0, 0.1342], ["Au", "6c", 0, 0, 0.4016], ["Zn", "3b", 0, 0, 0.5], ["Al", "6c", 0, 0, 0.2384]], "relaxed_in": "r²SCAN", "before_relaxation": {"source": "a calculated one from the Alexandria database", "space_group": "R-3m", "cell": {"a": 4.448, "c": 27.572}, "sites": [["La", "3a", 0, 0, 0], ["Au", "6c", 0, 0, 0.1345], ["Au", "6c", 0, 0, 0.4002], ["Zn", "3b", 0, 0, 0.5], ["Al", "6c", 0, 0, 0.2399]]}}, "notes_on_the_results": {"notes": ["No lower state came from starting with parallel spins."]}, "run_times": {"relaxation_and_ground_state": ["The learned potential PET-MAD, first guess at the structure, which DFT may not use (8 atoms): 11 s on 4 vCPUs (AMD EPYC).", "Our DFT code, r²SCAN single point, 5 runs (8 atoms): from 5 s (256 k-points, light settings) to 22 s (256 k-points, spin-polarised, light settings) on 4 vCPUs, summing to 52 s.", "Our DFT code, r²SCAN relaxation (8 atoms, 338 k-points, 5 steps): 9 s on 16 vCPUs (Intel Xeon).", "Our DFT code, r²SCAN single point with band energies (8 atoms, 392 k-points, bands at 156 k-points): 12 s on 16 vCPUs (Intel Xeon).", "Our DFT code, r²SCAN single point with density of states (8 atoms, 196 k-points, 1,568-point k-mesh for the density of states): 6 s on 16 vCPUs (AMD EPYC).", "Our DFT code, r²SCAN+SOC single point with density of states (8 atoms, 196 k-points, 1,568-point k-mesh for the density of states): 79 s on 16 vCPUs (Intel Xeon).", "Together these used 32 vCPU-minutes."]}}